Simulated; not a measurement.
{"formula": "MgHgSi2P4", "space_group": "I-4", "property": "band gap's change with temperature", "method": {"name": "the non-adiabatic theory of Allen, Heine and Cardona, with r²SCAN's electrons and harmonic phonons from displaced atoms in a supercell, and a learned potential's thermal expansion", "program": "VASP 6.6.1, with our DFT code for the Born charges, the electronic permittivity and the expansion's effect on the gap; UPET 0.3.1 for the learned potentials; phonopy 4.13.0 to test the phonons; and our own scripts for the force constants, the longest polar waves, Fröhlich's estimate and the expansion", "known_error": "In our tests on tetrahedral group IV, III–V and II–VI semiconductors, 12 slopes near 300 K were typically 12% off measurement, mostly too gentle, and 15 zero-point shifts 40% off (most against the values in Miglio et al., arXiv:2011.12765), mostly too large in size, but other crystals may err far more: in LiH the method missed nearly all of the gap's measured fall from 0 to 300 K."}, "notes": ["Each shift, and each change of the cell, is from the static crystal, whose atoms are at rest. A band edge's shift is positive upward in energy. The edges' wave vectors are the ground state's, and a real or warm crystal may order its valleys otherwise. Excitons, spin–orbit coupling and the phonons' anharmonicity are left out.", "The thermal expansion is by the quasi-harmonic approximation to first order, in the learned potential PET-OMAD, on a structure that the potential relaxed and DFT didn't. Its strains are put on the cell that is given, and DFT gives their effect on the gap.", "Such potentials' expansions are typically 10 to 20% off measurement, and sometimes far more, and they often err on which axis expands more.", "The phonons were calculated in one supercell, of 64 atoms and with one wave vector for its electrons, and interpolated to a mesh of 14×14×14, with a correction for longer polar waves.", "The interpolation has the atoms' dipoles but not their quadrupoles, which overstates the piezoelectric coupling to sound, and can steepen the gap's fall by a few hundredths of a meV/K.", "With Hg, spin–orbit coupling can change an edge and its shift.", "The real gap of some compounds of Hg widens with warming. If this is such a crystal, even the slope's sign may be wrong. After our tests, and with our DFT code, this method gave PbTe +0.03 meV/K in all and −0.08 at a fixed lattice, against a measured +0.3 to +0.5 (quoted in arXiv:1809.02643).", "Fröhlich's binding, αħω, is what the field of the polar phonons alone would give a carrier at its band edge, and is only for comparison. Its mass is the square of the mean of √m over directions and over the edge's bands, a polar phonon's energy from the edge.", "A band edge's k is in the reciprocal vectors of the cell that is given.", "The gap at 300 K is the ground state's gap without spin–orbit coupling plus the shift, so it has that gap's error.", "The remaining notes are on the crystal's structure and ground state.", "The gap in r²SCAN is typically 20 to 30% too narrow, by our tests."], "caution": "Some of these results are doubtful; see the notes after them.", "values": {"slope_at_300_K_meV_per_K": -0.52, "zero_point_shift_meV": -103, "shift_at_300_K_meV": -205, "change_from_0_to_300_K_meV": -102, "band_gap_at_300_K_in_r²SCAN_eV": 1.6, "by_vibrations_at_a_fixed_lattice": {"slope_at_300_K_meV_per_K": -0.41, "zero_point_shift_meV": -89, "shift_at_300_K_meV": -169}, "by_thermal_expansion": {"slope_at_300_K_meV_per_K": -0.11, "zero_point_shift_meV": -14, "shift_at_300_K_meV": -36}, "valence_edge_at_a_fixed_lattice": {"at": "Γ", "slope_at_300_K_meV_per_K": 0.2, "zero_point_shift_meV": 47, "shift_at_300_K_meV": 84}, "conduction_edge_at_a_fixed_lattice": {"at": "a point near k = (0, 0, 0.12)", "slope_at_300_K_meV_per_K": -0.21, "zero_point_shift_meV": -42, "shift_at_300_K_meV": -85}, "frohlich_coupling": {"hole": 0.35, "electron": 0.27}, "frohlich_binding_meV": {"hole": 13, "electron": 10}, "frohlich_mass_m_e": {"hole": 0.52, "electron": 0.3}, "mean_electronic_permittivity": 9.7, "mean_static_permittivity": 12.7, "mean_polar_phonon_meV": 37, "mean_phonon_meV": 34, "rms_displacement_along_one_axis_pm": {"Mg": {"0 K": 6.0, "300 K": 10.6}, "Si": {"0 K": 4.8, "300 K": 8.1}, "P": {"0 K": 4.9, "300 K": 8.6}, "Hg": {"0 K": 4.0, "300 K": 12.0}}, "volume_change_in_a_learned_potential_percent": {"0 K": 0.47, "300 K": 0.51}, "axes_change_at_300_K_in_a_learned_potential_percent": {"a": 0.39, "c": -0.28}}, "structure": {"cell": {"a": 5.675, "c": 10.427}, "sites": [["Mg", "2a", 0, 0, 0], ["Hg", "2c", 0, 0.5, 0.25], ["Si", "2b", 0, 0, 0.5], ["Si", "2d", 0, 0.5, 0.75], ["P", "8g", 0.2064, 0.7467, 0.6231]], "relaxed_in": "r²SCAN", "starting_structure": "a calculated one from the Open Quantum Materials Database"}, "ground_state": {"method": "r²SCAN", "program": "our DFT code", "energy_above_hull_meV_per_atom": 0, "band_gap_eV": 1.8, "band_gap_with_spin_orbit_eV": 1.79, "magnetic_order": "none"}, "notes_on_the_results": {"notes": ["A second learned potential, PET-MAD, gives its own expansion, likewise of a structure that it relaxed, which moves the gap by −3 meV at 0 K and −6 meV at 300 K, with a slope of −0.022 meV/K.", "Halving that mesh moves the shifts at 0 and 300 K by 6 and 1 meV, and the slope by 0.03 meV/K.", "Another valley lies close to the valence edge, and may shift differently.", "The conduction edge's shift was taken 0.07 Å⁻¹ from it, at the nearest point that the sums' meshes hold, which makes it less sure.", "In VASP's runs for the vibrations, the gap between the wave vectors of the ground state's edges is 1.82 eV before any shift."]}, "run_times": {"this_property": ["Our DFT code, r²SCAN single point, 8 runs (8 atoms): from 7 s (5×5×5 k-mesh) to 14 s (245 k-points) on 4 vCPUs (AMD EPYC), summing to 92 s.", "Our DFT code, r²SCAN DFPT permittivity and Born charges with their ground state (8 atoms, 5×5×5 k-mesh, further k-points of its own for the field's response): 16 s on 16 vCPUs (AMD EPYC).", "The learned potential PET-OMAD, relaxation, and quasi-harmonic phonons in supercells (8-atom unit cell): 86 s on 4 vCPUs (Intel Xeon).", "Our DFT code, r²SCAN single point with band energies, 7 runs (8 atoms, 4×4×4 k-mesh, bands at 45 k-points): 9 to 14 s each on 4 vCPUs (AMD EPYC), summing to 80 s.", "The learned potential PET-MAD, relaxation, and quasi-harmonic phonons in supercells (8-atom unit cell): 2.0 min on 4 vCPUs (Intel Xeon).", "Our DFT code, r²SCAN single point with band energies, 4 runs (8 atoms, 4×4×4 k-mesh): from 6 s (bands at 15 k-points) to 10 s (bands at 24 k-points) on 4 vCPUs (AMD EPYC), summing to 31 s."]}}